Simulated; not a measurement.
{"formula": "C18H14BrN3O2", "space_group": "P-1", "property": "Bader charges", "method": {"name": "r²SCAN+rVV10, with Bader's analysis of the density", "program": "our DFT code", "known_error": "In our tests on over 100 crystals, our DFT code's and VASP's mean charges of an element differed by 0.01 e in the median, and by about 0.3 e at most, in perchlorates, where our DFT code's match a calculation with all the electrons."}, "notes": ["Sites are numbered by element in the order of the structure's list, and are given only where an element's atoms differ by 0.05 e or more.", "A Bader charge is not an oxidation state: in a salt it's usually smaller, and in an alloy it also counts how the atoms share the space.", "Our own script averages the atoms' charges, and gives any maximum of the density on a bond between two like atoms of a non-metal or metalloid to those atoms."], "caution": "The crystal's structure or ground state is in some doubt; see the notes after the results.", "values": {"mean_charges_e": {"C": 0.23, "H": 0.08, "O": -1.22, "N": -0.91, "Br": -0.05}, "charges_of_unlike_sites_e": {"C1": 0.24, "C2": -0.01, "C3": 0.01, "C4": 0.56, "C5": 0.02, "C6": -0.03, "C7": 1.47, "C8": -0.12, "C9": -0.05, "C10": 1.5, "C11": -0.06, "C12": 0.38, "C13": -0.05, "C14": 0.04, "C15": -0.04, "C16": -0.03, "C17": -0.06, "C18": 0.36, "H1": 0.1, "H2": 0.07, "H3": 0.12, "H4": 0.07, "H5": 0.1, "H6": 0.04, "H7": 0.04, "H8": 0.06, "H9": 0.06, "H10": 0.08, "H11": 0.12, "H12": 0.06, "H13": 0.09, "H14": 0.08, "N1": -0.82, "N2": -0.62, "N3": -1.3}, "mean_basin_volumes_Å3": {"C": 9.4, "H": 6.1, "O": 18.8, "N": 11.5, "Br": 37.7}}, "structure": {"cell": {"a": 8.092, "b": 10.317, "c": 10.649, "alpha": 61.93, "beta": 79.14, "gamma": 71.66}, "sites": [["C", "2i", 0.0128, 0.0217, 0.2429], ["C", "2i", 0.0414, 0.5501, 0.6478], ["C", "2i", 0.0945, 0.3977, 0.745], ["C", "2i", 0.1143, 0.7443, 0.3928], ["C", "2i", 0.1314, 0.6006, 0.5161], ["C", "2i", 0.1298, 0.863, 0.7223], ["C", "2i", 0.1875, 0.9547, 0.5693], ["C", "2i", 0.2363, 0.2999, 0.71], ["C", "2i", 0.2306, 0.4688, 0.0169], ["C", "2i", 0.247, 0.7233, 0.2822], ["C", "2i", 0.25, 0.3124, 0.0785], ["C", "2i", 0.2725, 0.4972, 0.4827], ["C", "2i", 0.3047, 0.5296, 0.0772], ["C", "2i", 0.3286, 0.3457, 0.5785], ["C", "2i", 0.3418, 0.2174, 0.2014], ["C", "2i", 0.3968, 0.4345, 0.2011], ["C", "2i", 0.4133, 0.2788, 0.2632], ["C", "2i", 0.4733, 0.5016, 0.2681], ["H", "2i", 0.0077, 0.992, 0.8477], ["H", "2i", 0.0245, 0.3556, 0.847], ["H", "2i", 0.0691, 0.3728, 0.3267], ["H", "2i", 0.0841, 0.772, 0.727], ["H", "2i", 0.1428, 0.0369, 0.2312], ["H", "2i", 0.1591, 0.5422, 0.9206], ["H", "2i", 0.1955, 0.2647, 0.0294], ["H", "2i", 0.2415, 0.8129, 0.7891], ["H", "2i", 0.2936, 0.6508, 0.0287], ["H", "2i", 0.3574, 0.0957, 0.252], ["H", "2i", 0.438, 0.2665, 0.5544], ["H", "2i", 0.4267, 0.5855, 0.6583], ["H", "2i", 0.4823, 0.2047, 0.3605], ["H", "2i", 0.4686, 0.4089, 0.8133], ["O", "2i", 0.2734, 0.8148, 0.1603], ["O", "2i", 0.2938, 0.9026, 0.4954], ["N", "2i", 0.0087, 0.8768, 0.3753], ["N", "2i", 0.1033, 0.1066, 0.5216], ["N", "2i", 0.3399, 0.5723, 0.3458], ["Br", "2i", 0.3073, 0.0955, 0.8495]], "relaxed_in": "r²SCAN+rVV10", "starting_structure": "a measured one from the Crystallography Open Database"}, "ground_state": {"method": "r²SCAN+rVV10", "program": "our DFT code", "energy_above_hull_meV_per_atom": 266, "magnetic_order": "none"}, "notes_on_the_results": {"notes": ["The remaining notes are on the crystal's structure and ground state.", "In our tests on crystals of molecules, so narrow a gap in r²SCAN+rVV10 was typically 25 to 40% narrower than HSE06's, which may itself be too narrow."]}, "run_times": {"this_property": ["Our DFT code, r²SCAN+rVV10 single point with Bader charges (76 atoms, 60 k-points): 85 s on 16 vCPUs (Intel Xeon)."]}}